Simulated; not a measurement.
{"formula": "Zr2V17", "space_group": "R-3m", "property": "Bader charges", "method": {"name": "r²SCAN, with Bader's analysis of the density", "program": "our DFT code", "known_error": "In our tests on over 100 crystals, our DFT code's and VASP's mean charges of an element differed by 0.01 e in the median, and by about 0.3 e at most, in perchlorates, where our DFT code's match a calculation with all the electrons."}, "notes": ["Sites are numbered by element in the order of the structure's list, and are given only where an element's atoms differ by 0.05 e or more.", "A Bader charge is not an oxidation state: in a salt it's usually smaller, and in an alloy it also counts how the atoms share the space.", "Our own script averages the atoms' charges, and gives any maximum of the density on a bond between two like atoms of a non-metal or metalloid to those atoms.", "Electrons between the atoms, as in an electride, count as an atom's unless the density has a maximum there.", "The remaining notes are on the crystal's structure and ground state.", "r²SCAN can give a metal moments that are too large, or that the real one lacks, and can choose the wrong order."], "values": {"mean_charges_e": {"Zr": 1.4, "V": -0.16}, "charges_of_unlike_sites_e": {"V1": 0.19, "V2": -0.24, "V3": -0.16, "V4": -0.25}, "mean_basin_volumes_Å3": {"Zr": 15.6, "V": 14.7}}, "structure": {"cell": {"a": 8.856, "c": 12.438}, "sites": [["Zr", "6c", 0, 0, 0.3346], ["V", "6c", 0, 0, 0.0947], ["V", "9d", 0.5, 0, 0.5], ["V", "18f", 0.3051, 0, 0], ["V", "18h", 0.1625, 0.8375, 0.4815]], "relaxed_in": "r²SCAN", "starting_structure": "a calculated one from the Alexandria database"}, "ground_state": {"method": "r²SCAN", "program": "our DFT code", "energy_above_hull_meV_per_atom": 111, "magnetic_order": "ferrimagnetic"}, "run_times": {"this_property": ["Our DFT code, r²SCAN single point with Bader charges (19 atoms, 400 k-points, spin-polarised): 1.7 min on 16 vCPUs (Intel Xeon)."]}}